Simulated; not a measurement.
{"formula": "K3TmOs2O9", "space_group": "P-3m1", "property": "band gap", "method": {"name": "HSE06, without phonons or spin–orbit coupling", "program": "our DFT code", "known_error": "In our tests HSE06 left no gap in two magnets that are measured to have one of about 1 eV or more."}, "notes": ["The calculation keeps the crystal's symmetry, so it could miss a gap that needs orbitals or charges to order, or atoms to pair.", "Spin–orbit coupling, which is left out, can open a gap in a partly filled 4d or 5d shell.", "An atomic sphere holds only a third to three quarters of a 4d or 5d ion's spin.", "The remaining notes are on the crystal's structure and ground state.", "Tm is calculated as trivalent, with its 4f electrons held in the core, so their moment and levels are left out. Its PAW file is pslibrary's, regenerated with an added f projector that was set by agreement with VASP.", "Without a U, r²SCAN can turn an insulating oxide or halide with moments into a metal.", "The ground state's values with spin–orbit coupling are our DFT code's without it, plus the changes that VASP finds in r²SCAN, since our DFT code can't add it with our PAW files that hold 4f electrons in the core.", "r²SCAN can give a metal moments that are too large, or that the real one lacks, and can choose the wrong order."], "caution": "The crystal's structure or ground state is in some doubt; see the notes after the results.", "values": {"band_gap_eV": 0.0, "sizes_of_the_largest_moments_within_atomic_spheres_μB": {"Os": 0.65}}, "structure": {"cell": {"a": 5.641, "c": 6.976}, "sites": [["K", "1a", 0, 0, 0], ["K", "2d", "1/3", "2/3", 0.3369], ["Tm", "1b", 0, 0, 0.5], ["Os", "2d", "1/3", "2/3", 0.8444], ["O", "3e", 0.5, 0, 0], ["O", "6i", 0.1777, 0.8223, 0.6886]], "relaxed_in": "r²SCAN", "starting_structure": "a calculated one from the Alexandria database"}, "ground_state": {"method": "r²SCAN", "program": "our DFT code", "energy_above_hull_meV_per_atom": 0, "band_gap_eV": 0.0, "band_gap_with_spin_orbit_eV": 0.0, "magnetic_order_without_4f_moments": "antiferromagnetic", "kind_of_order_is_decided_in_this_method": false}, "notes_on_the_results": {"notes": ["The remaining notes are on the crystal's structure and ground state.", "The magnetic order is undecided, since the lowest states are too close to rank with confidence."]}, "run_times": {"this_property": ["Our DFT code, HSE06 single point with band energies, 2 runs (30 atoms, 50 k-points, bands at 8 k-points, spin-polarised): 9.4 to 17 min each on 32 vCPUs (Intel Xeon).", "Our DFT code, PBEsol+U single point, 4 runs (30 atoms, 9 k-points, spin-polarised): 20 to 37 s each on 4 vCPUs (Intel Xeon), summing to 99 s.", "Our DFT code, PBEsol+U search for the lowest filling of the orbitals (30 atoms, 9 k-points, spin-polarised, light settings): 4.6 min on 4 vCPUs (Intel Xeon).", "Together these used 14 vCPU-hours."]}}